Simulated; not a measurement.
{"formula": "CdInAsS", "space_group": "R3m", "property": "point defect", "of": {"defect": "Tb on Cd's site"}, "method": {"name": "HSE06 supercell at one k-point, with the atoms held where r²SCAN+rVV10 left them after a search in PBEsol, and corrected for its size, with the 4f electrons of Tb held in the core, as many as Tb³⁺ has", "program": "VASP 6.6.1, with our DFT code for the band gap and the permittivities, and pydefect 0.10.1 for the correction", "known_error": "This sort of defect wasn't checked systematically, but donors' levels deeper than 0.1 eV were 0.3 eV from measured ones on average, and anion vacancies' 0.5 eV; any level at which the 4f shell of Tb gains or loses an electron is missing, and so is any charge that needs one."}, "notes": ["Charges from +1 to −1 were calculated, in a supercell of 48 atoms whose images lie 11.2 Å apart. There, at one mean-value k-point, away from Γ, VASP relaxed nine defect structures with PBEsol, and then, with r²SCAN+rVV10, the best at each charge that the defect held. A relaxation stops, often at its first step in the second functional, once it is predicted to gain under 4 meV more in the first or 8 meV in the second, and that gain is counted. One that runs out of steps may have up to 50 meV left. The size correction (after Kumagai and Oba) uses a static permittivity of 11.4 to 12.4 by axis.", "Only the nearest neighbours are listed, so longer bonds may be left out.", "A shallow level's depth isn't the hybrid's own, since the model takes its mass and permittivity from the study in r²SCAN."], "caution": "Some of these results are doubtful; see the notes after them.", "structure": {"cell": {"a": 4.232, "c": 20.628}, "sites": [["Cd", "3a", 0, 0, 0], ["In", "3a", 0, 0, 0.4981], ["As", "3a", 0, 0, 0.8733], ["S", "3a", 0, 0, 0.3753]], "relaxed_in": "r²SCAN+rVV10", "starting_structure": "a calculated one, made by putting other elements into a structure from the Materials Project or the Crystallography Open Database and relaxing it with the learned potential PET-OMat"}, "values": {"host_band_gap_eV": 0.91, "stable_charges": [1, 0], "transition_levels": [{"charges": "+1/0", "above_valence_band_eV": 0.91, "below_conduction_band_eV": 0.0, "kind": "shallow donor"}]}, "ground_state": {"method": "r²SCAN+rVV10", "program": "our DFT code", "energy_above_hull_meV_per_atom": 20, "magnetic_order": "none"}, "notes_on_the_results": {"notes": ["VASP then ran HSE06 on two of the defect's structures and on the perfect cell, with the atoms held. Those are the states that were stable in r²SCAN or might become so, and the hybrid hasn't tested any other charge. The valence-band top is the perfect cell's highest level, moved by r²SCAN's step from its k-point to the true top, and the gap of 0.9 eV is HSE06's by our DFT code.", "As the Fermi level rises through the gap, the defect's charge goes from +1 to 0. (+1/0) is shallow: no deeper state of its electron was found, and a hydrogen-like model with a calculated band mass of 0.089 free-electron masses binds it by under 0.01 eV. No negative state was found to be stable in the gap.", "Counting from the valence-band top, the study from r²SCAN+rVV10's energies, in the same gap, has (+1/0) shallow, under 0.01 eV from the conduction-band bottom by a hydrogen-like model.", "At a charge of +1, it has 3 S at 2.64 Å and 1 As at 2.78 Å, where Cd had 3 S at 2.59 Å and 1 As at 2.61 Å.", "In HSE06 some of the charge is in a band at a charge of 0, so that state is left out.", "The 4f electrons of Tb are held in the core, so any band edge, level or trapping that they would bring is left out. At a charge of −1 the extra electrons spread widely from each of the search's usual starting structures that settled in PBEsol, whose conduction band lies too low. So three distorted starting structures were relaxed again at a k-point where that band lies 0.61 eV higher. The lowest structure that kept those electrons localised was relaxed in r²SCAN+rVV10 at the usual k-point, and kept them there too.", "These further numbers aren't settled. A state at a charge of 0 isn't counted, since some of the charge is in a band. If it is counted, then by HSE06's own states, at +1 and 0, (+1/0) lies 0.83 eV inside the conduction band. The energy of so spread an electron depends on the cell. At its one k-point, the perfect crystal's lowest empty level lies 1.08 eV above the conduction-band bottom, and the electron gains up to 0.10 eV by exchange with itself.", "The remaining notes are on the crystal's structure and ground state.", "At its size, the gap in r²SCAN+rVV10 is typically 20 to 40% too narrow, by our tests, and can be under half the real one."]}, "run_times": {"this_property": ["Our DFT code, r²SCAN single point, 2 runs (4 atoms): 3 s (108 k-points) and 4 s (392 k-points) on 4 vCPUs.", "Our DFT code, r²SCAN single point with band energies, 4 runs (4 atoms, 242 k-points): from 5 s (bands at 19 k-points) to 9 s (bands at 150 k-points) on 4 vCPUs (Intel Xeon), summing to 28 s.", "Our DFT code, HSE06 single point with band energies (4 atoms, 196 k-points, bands at 1 k-point): 35 s on 16 vCPUs (AMD EPYC).", "Our DFT code, r²SCAN single point with band energies (4 atoms, 196 k-points, bands at 4 k-points): 7 s on 4 vCPUs (AMD EPYC).", "Our DFT code, r²SCAN DFPT Γ-point phonons, permittivity and Born charges with their ground state (4 atoms, 392 k-points, further k-points of its own for the field's response): 40 s on 16 vCPUs (AMD EPYC).", "pydefect, finite-size charge corrections, 10 runs: 2 to 3 s each on 4 vCPUs (AMD EPYC), summing to 22 s.", "Its runs, timed or not, include those on the perfect crystal, and the semilocal search for the defect's structures."]}}